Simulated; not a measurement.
{"formula": "LiZrIrSn", "space_group": "F-43m", "property": "effective masses", "method": {"name": "r²SCAN without spin–orbit coupling or phonons, as the bare bands' conductivity masses, averaged over each edge's carriers at 300 K", "program": "The DFT code and BoltzTraP2 26.3.1", "known_error": "In our tests against HSE06 with spin–orbit coupling, r²SCAN's mean masses were 8% off for the electrons of 12 semiconductors and 13% off for the holes of nine, which were mostly too light."}, "notes": ["The distance to the next band is the least at one k-point, among the states within 0.1 eV of the edge.", "Spin–orbit coupling on its heavy atoms can change the masses markedly.", "Spin–orbit coupling splits a degenerate valence top, and in our tests on nine cubic crystals made the holes' density-of-states mass 1.8 times lighter.", "The remaining notes are on the crystal's structure and ground state.", "In an intermetallic compound, boride, carbide or silicide of a transition metal, the gap in r²SCAN can be too wide as well as too narrow."], "values": {"electron_mass_mₑ": 1.9, "electron_density_of_states_mass_mₑ": 3.4, "effective_density_of_conduction_states_at_300_K_per_cm3": 1.6e+20, "conduction_bottom_at": "X", "distance_to_the_next_conduction_band_eV": 0.0, "hole_mass_mₑ": 0.76, "hole_density_of_states_mass_mₑ": 3.2, "effective_density_of_valence_states_at_300_K_per_cm3": 1.4e+20, "valence_top_at": "L", "distance_to_the_next_valence_band_eV": 0.0}, "structure": {"cell": {"a": 6.458}, "sites": [["Li", "4a", 0, 0, 0], ["Zr", "4c", 0.25, 0.25, 0.25], ["Ir", "4b", 0.5, 0.5, 0.5], ["Sn", "4d", 0.75, 0.75, 0.75]], "relaxed_in": "r²SCAN", "starting_structure": "a calculated one from the Open Quantum Materials Database"}, "ground_state": {"method": "r²SCAN", "program": "dft", "energy_above_hull_meV_per_atom": 0, "magnetic_order": "none"}, "notes_on_the_results": {"notes": ["Two bands meet at the valence top, to within 5 meV."]}, "run_times": {"this_property": ["r²SCAN single point with band energies, 6 runs (4 atoms, 5×5×5 k-mesh): from 5 s (bands at 35 k-points) to 20 s (bands at 320 k-points) on 4 vCPUs (AMD EPYC), summing to 66 s.", "BoltzTraP2, band interpolation and Boltzmann transport (4 atoms, 5 bands, 611 irreducible k-points): 30 s on 4 vCPUs (AMD EPYC).", "Together these used 6.4 vCPU-minutes."]}}